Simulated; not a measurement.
{"formula": "NiFeGaO4", "space_group": "P4_122", "property": "infrared spectrum", "method": {"name": "r²SCAN+U (U = 2.4 eV on Ni and 2.5 eV on Fe), from the harmonic vibrations at Γ and the Born charges, with those charges from Berry phases, and with the electronic permittivity in HSE06", "program": "dft", "known_error": "In our tests of r²SCAN on 200 measured infrared and Raman lines of 41 crystals, half of the frequencies were within 1.6% and nine in ten within 7%, soft ones worst, but no intensity was compared with a measurement; none of those tests was on a magnet."}, "notes": ["In our tests HSE06's electronic permittivity was 5% below the measured one in MnO, and 7 to 25% below PBEsol+U's in four oxides.", "By symmetry, the optical modes are 9A1 + 10B1 + 11B2, seen in Raman spectra alone; 11A2, seen in infrared spectra alone; and 20E, seen in both Raman and infrared spectra.", "Only a few kinds of bond are examined in naming a mode's motion, so it may also stretch others.", "The magnetic order has less symmetry than the atoms, and the modes are averaged over its domains, so any splitting that it causes is left out.", "The lines are at their harmonic, transverse frequencies. Stability away from Γ wasn't calculated. Intensities are areas, averaged over directions and for a mole of the formula as it's written. A relative one has the largest as 100, and is null where symmetry forbids the line. Brackets give the direction of the field that is absorbed. Only the main shares of the kinetic energy are given.", "The remaining notes are on the crystal's structure and ground state.", "In our tests on oxides, the gap in r²SCAN with a U missed measured ones by 0.5 eV on average, and was about as often too wide as too narrow.", "r²SCAN+U can choose the wrong magnetic order, or give one to a crystal that really has none."], "structure": {"cell": {"a": 5.891, "c": 8.324}, "sites": [["Ni", "4a", 0, 0.2459, 0], ["Fe", "4b", 0.5, 0.2397, 0], ["Ga", "4c", 0.2518, 0.2518, 0.375], ["O", "8d", 0.0078, 0.2546, 0.7519], ["O", "8d", 0.2558, 0.4896, 0.993]], "relaxed_in": "r²SCAN+U (U = 2.4 eV on Ni and 2.5 eV on Fe)", "starting_structure": "a guess, made by putting other elements into another crystal's structure, and relaxing or resizing it with learned potentials"}, "values": {"infrared_active_lines": 31, "strongest_line_cm-1": 391, "its_intensity_km_per_mol": 1291, "total_intensity_km_per_mol": 4840, "highest_polar_longitudinal_frequency_cm-1": 716, "lines": [{"frequency_cm-1": 126, "symmetry": "B1", "relative_intensity": null, "raman_active": true, "kinetic_energy": "Ga 44%, Fe 30%"}, {"frequency_cm-1": 132, "symmetry": "A1", "relative_intensity": null, "raman_active": true, "kinetic_energy": "Ga 45%, Ni 22%, Fe 19%"}, {"frequency_cm-1": 142, "symmetry": "A2 (∥ c)", "relative_intensity": 0, "raman_active": false, "kinetic_energy": "Fe 45%, Ni 37%, O 17%"}, {"frequency_cm-1": 144, "symmetry": "B2", "relative_intensity": null, "raman_active": true, "kinetic_energy": "Fe 46%, Ni 33%, O 16%"}, {"frequency_cm-1": 156, "symmetry": "E (⊥ c)", "relative_intensity": 0, "raman_active": true, "kinetic_energy": "Fe 50%, Ni 40%"}, {"frequency_cm-1": 158, "symmetry": "B1", "relative_intensity": null, "raman_active": true, "kinetic_energy": "Ni 60%, Fe 30%"}, {"frequency_cm-1": 172, "symmetry": "A2 (∥ c)", "relative_intensity": 0, "raman_active": false, "kinetic_energy": "Ga 45%, Fe 25%, Ni 18%"}, {"frequency_cm-1": 174, "symmetry": "B2", "relative_intensity": null, "raman_active": true, "kinetic_energy": "Ga 66%"}, {"frequency_cm-1": 175, "symmetry": "A2 (∥ c)", "relative_intensity": 3, "raman_active": false, "kinetic_energy": "Ga 52%, Ni 28%"}, {"frequency_cm-1": 181, "symmetry": "E (⊥ c)", "relative_intensity": 2, "raman_active": true, "kinetic_energy": "Ga 37%, Fe 26%, Ni 24%"}, {"frequency_cm-1": 186, "symmetry": "E (⊥ c)", "relative_intensity": 2, "raman_active": true, "kinetic_energy": "Ga 54%, Ni 25%"}, {"frequency_cm-1": 196, "symmetry": "E (⊥ c)", "relative_intensity": 1, "raman_active": true, "kinetic_energy": "Ni 39%, Ga 30%, Fe 22%"}, {"frequency_cm-1": 204, "symmetry": "B1", "relative_intensity": null, "raman_active": true, "kinetic_energy": "Ga 84%, O 16%"}, {"frequency_cm-1": 207, "symmetry": "E (⊥ c)", "relative_intensity": 0, "raman_active": true, "kinetic_energy": "Ga 54%, Ni 23%"}, {"frequency_cm-1": 221, "symmetry": "B2", "relative_intensity": null, "raman_active": true, "kinetic_energy": "Ni 76%, Fe 18%"}, {"frequency_cm-1": 226, "symmetry": "A1", "relative_intensity": null, "raman_active": true, "kinetic_energy": "Ni 59%, Fe 36%"}, {"frequency_cm-1": 229, "symmetry": "A2 (∥ c)", "relative_intensity": 0, "raman_active": false, "kinetic_energy": "Fe 34%, Ni 30%, Ga 19%"}, {"frequency_cm-1": 239, "symmetry": "B2", "relative_intensity": null, "raman_active": true, "kinetic_energy": "Fe 52%, Ni 20%"}, {"frequency_cm-1": 247, "symmetry": "E (⊥ c)", "relative_intensity": 0, "raman_active": true, "kinetic_energy": "Ni 31%, Fe 31%, Ga 27%"}, {"frequency_cm-1": 289, "symmetry": "E (⊥ c)", "relative_intensity": 1, "raman_active": true, "kinetic_energy": "Fe 43%, Ni 34%, O 18%"}, {"frequency_cm-1": 296, "symmetry": "A1", "relative_intensity": null, "raman_active": true, "kinetic_energy": "Ga 36%, Fe 33%, O 18%"}, {"frequency_cm-1": 302, "symmetry": "B1", "relative_intensity": null, "raman_active": true, "kinetic_energy": "Ga 44%, Fe 25%, Ni 18%"}, {"frequency_cm-1": 323, "symmetry": "E (⊥ c)", "relative_intensity": 13, "raman_active": true, "kinetic_energy": "O 94%"}, {"frequency_cm-1": 329, "symmetry": "A2 (∥ c)", "relative_intensity": 0, "raman_active": false, "kinetic_energy": "O 90%"}, {"frequency_cm-1": 335, "symmetry": "B2", "relative_intensity": null, "raman_active": true, "kinetic_energy": "O 95%"}, {"frequency_cm-1": 337, "symmetry": "A2 (∥ c)", "relative_intensity": 2, "raman_active": false, "kinetic_energy": "Ni 34%, Fe 25%, Ga 22%"}, {"frequency_cm-1": 341, "symmetry": "A1", "relative_intensity": null, "raman_active": true, "kinetic_energy": "O 92%"}, {"frequency_cm-1": 344, "symmetry": "E (⊥ c)", "relative_intensity": 8, "raman_active": true, "kinetic_energy": "O 63%"}, {"frequency_cm-1": 347, "symmetry": "E (⊥ c)", "relative_intensity": 18, "raman_active": true, "kinetic_energy": "O 37%, Fe 32%, Ni 18%"}, {"frequency_cm-1": 357, "symmetry": "B2", "relative_intensity": null, "raman_active": true, "kinetic_energy": "Ni 45%, Fe 43%"}, {"frequency_cm-1": 375, "symmetry": "A2 (∥ c)", "relative_intensity": 70, "raman_active": false, "kinetic_energy": "O 72%"}, {"frequency_cm-1": 379, "symmetry": "B2", "relative_intensity": null, "raman_active": true, "kinetic_energy": "O 82%"}, {"frequency_cm-1": 389, "symmetry": "B1", "relative_intensity": null, "raman_active": true, "kinetic_energy": "O 91%"}, {"frequency_cm-1": 391, "symmetry": "E (⊥ c)", "relative_intensity": 100, "raman_active": true, "kinetic_energy": "O 74%"}, {"frequency_cm-1": 395, "symmetry": "A1", "relative_intensity": null, "raman_active": true, "kinetic_energy": "O 92%"}, {"frequency_cm-1": 396, "symmetry": "A2 (∥ c)", "relative_intensity": 0, "raman_active": false, "kinetic_energy": "O 78%"}, {"frequency_cm-1": 399, "symmetry": "E (⊥ c)", "relative_intensity": 15, "raman_active": true, "kinetic_energy": "O 88%"}, {"frequency_cm-1": 401, "symmetry": "A2 (∥ c)", "relative_intensity": 9, "raman_active": false, "kinetic_energy": "O 74%, Fe 16%"}, {"frequency_cm-1": 409, "symmetry": "B2", "relative_intensity": null, "raman_active": true, "kinetic_energy": "O 76%, Fe 20%"}, {"frequency_cm-1": 413, "symmetry": "B1", "relative_intensity": null, "raman_active": true, "kinetic_energy": "O 86%"}, {"frequency_cm-1": 428, "symmetry": "E (⊥ c)", "relative_intensity": 0, "raman_active": true, "kinetic_energy": "O 93%"}, {"frequency_cm-1": 451, "symmetry": "E (⊥ c)", "relative_intensity": 0, "raman_active": true, "kinetic_energy": "O 95%"}, {"frequency_cm-1": 481, "symmetry": "A1", "relative_intensity": null, "raman_active": true, "kinetic_energy": "O 98%"}, {"frequency_cm-1": 485, "symmetry": "B1", "relative_intensity": null, "raman_active": true, "kinetic_energy": "O 92%"}, {"frequency_cm-1": 488, "symmetry": "B2", "relative_intensity": null, "raman_active": true, "kinetic_energy": "O 98%"}, {"frequency_cm-1": 491, "symmetry": "E (⊥ c)", "relative_intensity": 0, "raman_active": true, "kinetic_energy": "O 91%"}, {"frequency_cm-1": 500, "symmetry": "E (⊥ c)", "relative_intensity": 14, "raman_active": true, "kinetic_energy": "O 84%"}, {"frequency_cm-1": 515, "symmetry": "B1", "relative_intensity": null, "raman_active": true, "kinetic_energy": "O 94%"}, {"frequency_cm-1": 530, "symmetry": "A1", "relative_intensity": null, "raman_active": true, "kinetic_energy": "O 91%"}, {"frequency_cm-1": 555, "symmetry": "A2 (∥ c)", "relative_intensity": 23, "raman_active": false, "kinetic_energy": "O 90%", "motion": "stretches Ga–O"}, {"frequency_cm-1": 568, "symmetry": "B1", "relative_intensity": null, "raman_active": true, "kinetic_energy": "O 92%", "motion": "stretches Ga–O"}, {"frequency_cm-1": 582, "symmetry": "B2", "relative_intensity": null, "raman_active": true, "kinetic_energy": "O 91%", "motion": "stretches Ga–O"}, {"frequency_cm-1": 584, "symmetry": "E (⊥ c)", "relative_intensity": 71, "raman_active": true, "kinetic_energy": "O 90%", "motion": "stretches Ga–O"}, {"frequency_cm-1": 589, "symmetry": "A1", "relative_intensity": null, "raman_active": true, "kinetic_energy": "O 92%", "motion": "stretches Ga–O"}, {"frequency_cm-1": 605, "symmetry": "E (⊥ c)", "relative_intensity": 0, "raman_active": true, "kinetic_energy": "O 95%", "motion": "stretches Ga–O"}, {"frequency_cm-1": 606, "symmetry": "A2 (∥ c)", "relative_intensity": 17, "raman_active": false, "kinetic_energy": "O 89%", "motion": "stretches Ga–O"}, {"frequency_cm-1": 625, "symmetry": "B1", "relative_intensity": null, "raman_active": true, "kinetic_energy": "O 93%", "motion": "stretches Ga–O"}, {"frequency_cm-1": 678, "symmetry": "E (⊥ c)", "relative_intensity": 0, "raman_active": true, "kinetic_energy": "O 93%", "motion": "stretches Ga–O"}, {"frequency_cm-1": 686, "symmetry": "E (⊥ c)", "relative_intensity": 3, "raman_active": true, "kinetic_energy": "O 95%", "motion": "stretches Ga–O"}, {"frequency_cm-1": 693, "symmetry": "B2", "relative_intensity": null, "raman_active": true, "kinetic_energy": "O 97%", "motion": "stretches Ga–O"}, {"frequency_cm-1": 721, "symmetry": "A1", "relative_intensity": null, "raman_active": true, "kinetic_energy": "O 100%", "motion": "stretches Ga–O"}]}, "ground_state": {"method": "r²SCAN+U", "program": "dft", "energy_above_hull_meV_per_atom": 16, "magnetic_order": "antiferromagnetic"}, "notes_on_the_results": {"notes": ["The Born charges, as means over directions and each element's atoms, are 1.86 for Ni, 3.59 for Fe, 3.22 for Ga and −2.17 for O. A line's dipole needn't follow from the mean Born charges, since their principal values run from −2.69 to −1.70 for O."]}, "run_times": {"this_property": ["r²SCAN+U finite-difference Γ-point phonons with their ground state (56 atoms, 36 k-points, spin-polarised): 32 min on 16 vCPUs (AMD EPYC).", "r²SCAN+U single point with Berry-phase polarisation, 43 runs (56 atoms, 4×4×4 k-mesh, spin-polarised): 78 s to 5.0 min each on 16 vCPUs, summing to 1.8 h.", "HSE06 single point (56 atoms, 3×3×3 k-mesh, spin-polarised): 4.2 min on 16 vCPUs (Intel Xeon).", "HSE06 DFPT permittivity and Born charges with their ground state (56 atoms, 3×3×3 k-mesh, further k-points of its own for the field's response, spin-polarised): 33 min on 32 vCPUs (AMD EPYC).", "Together these used 56 vCPU-hours."]}}